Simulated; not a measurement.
{"formula": "SrCd2Sb2", "space_group": "P-3m1", "property": "relaxed structure and ground state", "method": {"name": "LDA", "program": "dft", "in_general": "The crystal is relaxed with density functional theory in a plane-wave PAW code, using LDA, the local density approximation, with spin. DFT starts from a learned potential's guess (PET-MAD or PET-OMat) where that lies near the starting structure, and from the starting structure too where the guess goes far. A few collinear magnetic orders are tried wherever a moment survives, and the relaxation keeps the starting symmetry unless such an order lowers it. All this is at 0 K, for perfectly ordered crystals, without zero-point energy, spin–orbit coupling, a Hubbard U or long-range dispersion forces.", "caveats": ["Its PAW files were made for PBE, and in tests two programs' LDA formation energies typically differed by 0.01 eV per atom, and by 0.02 in oxides."]}, "structure": {"cell": {"a": 4.645, "c": 7.622}, "sites": [["Sr", "1a", 0, 0, 0], ["Cd", "2d", "1/3", "2/3", 0.3679], ["Sb", "2d", "1/3", "2/3", 0.7512]], "relaxed_in": "LDA", "starting_structure": "a measured one from the Crystallography Open Database", "before_relaxation": {"space_group": "P-3m1", "cell": {"a": 4.709, "c": 7.822}, "sites": [["Sr", "1a", 0, 0, 0], ["Cd", "2d", "1/3", "2/3", 0.3692], ["Sb", "2d", "1/3", "2/3", 0.7492]]}}, "values": {"volume_Å3_per_atom": 28.48, "density_g_per_cm3": 6.48, "formation_energy_eV_per_atom": -0.523, "band_gap_eV": 0.0, "magnetic_order": "none"}, "measured": ["Measured at an unlisted temperature: a = 4.709 Å and c = 7.822 Å (Zeitschrift für Naturforschung B 33, 382, 1978; COD 7221362). The relaxed volume is 5.2% smaller. In the measured cell, the relaxed fractional coordinates put every atom within 0.02 Å of its measured place."], "notes_on_the_results": {"notes": ["Relaxed SrCd₂Sb₂: space group P-3m1, 5 atoms in the primitive cell, 28.48 Å³ per atom, 6.48 g/cm³", "Neighbours: Sr has 6 Sb at 3.28 Å and 6 Cd at 3.88 Å. Cd has 4 Sb (3 at 2.83 and 1 at 2.92 Å), 3 Cd at 3.35 Å and 3 Sr at 3.88 Å. Sb has 4 Cd (3 at 2.83 and 1 at 2.92 Å) and 3 Sr at 3.28 Å.", "Formation energy: −0.523 eV per atom, from fcc Sr (space group Fm-3m), hcp Cd (space group P6_3/mmc) and rhombohedral Sb (space group R-3m).", "Magnetism: no moments. No lower state came from starting with parallel spins.", "Band gap (LDA): none, as the valence and conduction bands overlap, by at least 0.04 eV. The density of states at the Fermi level, averaged over about 0.1 eV, is under 0.02 per eV per atom."]}, "run_times": {"this_calculation": ["LDA single point, 5 runs (5 atoms): from 7 s (75 k-points, spin-polarised) to 11 s (756 k-points) on 4 vCPUs (Intel Xeon), summing to 42 s.", "LDA relaxation (5 atoms, 320 k-points, 5 steps): 14 s on 4 vCPUs (Intel Xeon).", "LDA single point with band energies, 2 runs (5 atoms, 375 k-points): 8 s (bands at 13 k-points) and 24 s (bands at 190 k-points) on 4 vCPUs (Intel Xeon).", "LDA single point with band energies (5 atoms, 375 k-points, bands at 668 k-points): 35 s on 16 vCPUs (Intel Xeon).", "Together these used 15 vCPU-minutes."]}}